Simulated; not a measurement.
{"kind": "a ferroelectric domain wall in a random alloy", "material": "Al₀.₄₁₇Ga₀.₅₈₃N", "phase": "wurtzite (P6₃mc), whose non-polar parent has flat hexagonal layers. That phase is assumed, and needn't be the stable one, nor switch in practice", "condition": "on its own relaxed lattice", "wall": "180° wall on (10-10), the zigzag inversion boundary IDB*", "method": "Plane-wave PAW DFT at 0 K, with no applied field and no zero-point energy, in the DFT code, whose builds are named with the runs below. The main method is r²SCAN+rVV10, on whose forces the structures were relaxed. The periodic cell has 216 sites and two walls, and is 25 Å long. It holds one random arrangement (number 3), with the guests spread evenly over the planes, and its lattice is the single domain's, relaxed in the host's shape. The wall's energy is the mean of four walls, from two cells in which the domains have changed places, so that the alloy's local preference for either domain cancels. One wall was then put at four places, 2.7 Å apart, which climbing elastic bands join, with the wall held flat, so that all the rows of atoms in one plane reverse together. A wall that moves row by row meets lower barriers. The learned potential PET-MAD proposed starts and steps. It relaxed 6 shaken copies of each single domain, 11 of each place of the wall and several starting paths for each band, and DFT tried the lowest. A copy of a single domain in which a row had reversed wasn't counted, though in a rich alloy one can be lower. The values in r²SCAN, PBEsol, LDA and HSE06 are single points on the main method's structures, stretched as each one's lattice of the pure host is, which tend to agree better than separate relaxations would. In a rich alloy the pure host's stretch leaves the other methods under stress. The DFT code's energies are on a shifted 2×2×1 k-mesh, at a cutoff of 540 eV (510 in HSE06). Its search for lower electronic states was on for each of those points, which were closed shells, without spin.", "numerical_checks": "One arrangement in a small cell is only a sample. Along one series of AlScN the wall's energy strayed from a smooth trend by up to about 20%. Barriers hold only for the cell that is named, since in AlN eight lone defects' effects on one changed by 100% of their mean size, on average, in a cell of twice the area.", "series": ["The 180° wall on (10-10), the zigzag inversion boundary IDB*, in AlN alloyed with Ga, in arrangement 3, changing the share of its Al that is replaced", "The 180° wall on (10-10), the zigzag inversion boundary IDB*, in AlN with about 58% of its Al replaced, in arrangement 3, changing the guests"], "lab_check": "No measured barrier or binding energy was found, nor any directly measured wall energy, so those are unchecked. The main method met five of six marks on walls' structure and gap, which were set beforehand. At GaN's (10-10) wall one domain's Ga layers lie 7.5 pm along c from the other's N layers, against a measured 8 ± 1 (7% less), and the wall expands by 4.7 pm, against 0 ± 4, which is the miss (1.7% of the planes' spacing; Labat et al., doi:10.1021/acsnano.5b03857). That plane is lower than (11-20), as is seen. The gap there is unchanged within 0.4%, where luminescence suggests a fall of 0.55% (arXiv:1607.04036). That met its mark only barely, so small changes of a gap shouldn't be trusted. In GaN with 31% Sc, the steps between facing columns are 2% larger for the metals, and 15% smaller for N, than those imaged in a film that its authors modelled at that share (arXiv:2312.08645).", "wall_energy_mJ_per_m2": {"r²SCAN+rVV10": 323, "r²SCAN": 307, "PBEsol": 306, "LDA": 325, "HSE06": 302}, "mean_barrier_of_the_three_steps_in_both_directions_mJ_per_m2": {"r²SCAN+rVV10": 585, "r²SCAN": 582, "PBEsol": 542, "LDA": 570, "HSE06": 583}, "agreement": "The methods agree on the sign of the wall's energy, and span 7% of the largest value. The methods agree on the sign of the mean barrier to one step of the wall, and span 7% of the largest value.", "frame": "The wall lies in the xy plane, with the domain A above it and B below, and a step moves it upwards, so that B grows. From the non-polar parent, A's cations are shifted against its anions towards +x, and B's towards −x, and at a 90° wall both towards +z as well. A row is a line of atoms along x.", "steps": [{"band": 1, "cations_in_the_rows_that_reverse": {"Ga": 7, "Al": 5}, "barrier_upwards_and_downwards_eV": {"r²SCAN+rVV10": [3.326, 3.289], "r²SCAN": [3.32, 3.284], "PBEsol": [3.106, 3.068], "LDA": [3.224, 3.189], "HSE06": [3.321, 3.29]}}, {"band": 2, "cations_in_the_rows_that_reverse": {"Ga": 7, "Al": 5}, "barrier_upwards_and_downwards_eV": {"r²SCAN+rVV10": [3.582, 3.609], "r²SCAN": [3.581, 3.606], "PBEsol": [3.323, 3.348], "LDA": [3.443, 3.46], "HSE06": [3.574, 3.59]}}, {"band": 3, "cations_in_the_rows_that_reverse": {"Al": 5, "Ga": 7}, "barrier_upwards_and_downwards_eV": {"r²SCAN+rVV10": [3.618, 3.635], "r²SCAN": [3.614, 3.63], "PBEsol": [3.378, 3.39], "LDA": [3.495, 3.501], "HSE06": [3.595, 3.609]}}], "in_r²SCAN+rVV10": {"lattice_Å": {"a": 3.145, "c": 5.099}, "shift_between_the_domains_as_a_share_of_the_pure_host's": 1.057, "wall's_area_in_the_cell_Å2": 96.2, "pure_host's_wall_energy_mJ_per_m2": 257, "bonds_and_charges": {"about": "An ion's neighbours are the counter-ions within 1.27 times the mean of its three shortest bonds.", "in_a_single_domain": {"Ga": {"ions_by_number_of_neighbours": {"4": 63}, "shortest_mean_longest_bond_Å": [1.926, 1.943, 1.969], "least_and_most_Bader_charge": [1.65, 1.67]}, "N": {"least_and_most_Bader_charge": [-2.49, -1.67]}, "Al": {"ions_by_number_of_neighbours": {"4": 45}, "shortest_mean_longest_bond_Å": [1.877, 1.892, 1.906], "least_and_most_Bader_charge": [2.5, 2.5]}}, "within_2.9_Å_of_the_walls": {"Ga": {"ions_by_number_of_neighbours": {"4": 28}, "shortest_mean_longest_bond_Å": [1.91, 1.936, 2.0], "least_and_most_Bader_charge": [1.66, 1.68]}, "N": {"least_and_most_Bader_charge": [-2.5, -1.68]}, "Al": {"ions_by_number_of_neighbours": {"4": 20}, "shortest_mean_longest_bond_Å": [1.863, 1.887, 1.92], "least_and_most_Bader_charge": [2.5, 2.5]}}}}, "gap_on_the_k-mesh,_which_misses_Γ,_in_a_single_domain_and_with_the_walls_eV": {"r²SCAN+rVV10": [4.09, 4.08], "HSE06": [4.95, 4.94]}, "structure_in_r²SCAN+rVV10": {"about": "The atoms within 2.9 Å of the plane where the domains were joined, in Å.", "cell": [[10.199, 0.0, 0.0], [0.0, 9.434, 0.0], [-0.048, 1.572, 24.592]], "atoms": ["Ga -0.346 6.275 -1.833", "N 2.799 6.283 -1.840", "Ga -0.355 0.001 -1.847", "N 2.823 -0.041 -1.870", "Al -0.363 3.155 -1.835", "N 2.787 3.185 -1.815", "Al 4.698 6.296 -1.806", "N 7.916 6.288 -1.832", "Al 4.714 -0.015 -1.810", "N 7.908 -0.007 -1.829", "Ga 4.721 3.147 -1.796", "N 7.949 3.150 -1.832", "Al 2.220 7.853 -0.976", "N 0.309 7.863 -0.981", "Ga 2.206 1.558 -0.981", "N 0.226 1.606 -0.980", "Al 2.181 4.733 -0.963", "N 0.264 4.677 -0.948", "Ga 7.268 7.855 -0.952", "N 5.268 7.857 -0.925", "Ga 7.299 1.577 -0.945", "N 5.303 1.527 -0.919", "Ga 7.291 4.714 -0.944", "N 5.302 4.763 -0.917", "Ga 0.347 7.859 0.956", "N 2.334 7.860 0.902", "Ga 0.307 1.582 0.959", "N 2.282 1.563 0.952", "Al 0.340 4.706 0.936", "N 2.254 4.724 0.920", "Al 5.416 7.860 0.966", "N 7.327 7.856 0.979", "Al 5.440 1.565 0.965", "N 7.353 1.611 0.996", "Al 5.441 4.722 0.966", "N 7.345 4.678 0.990", "Ga 2.921 9.427 1.836", "N -0.274 9.428 1.880", "Ga 2.911 3.153 1.809", "N -0.321 3.188 1.810", "Ga 2.924 6.282 1.821", "N -0.271 6.249 1.803", "Ga 7.979 9.437 1.847", "N 4.869 9.437 1.847", "Al 7.991 3.151 1.839", "N 4.847 3.143 1.788", "Ga 7.985 6.274 1.846", "N 4.873 6.283 1.842"]}, "run_times": ["r²SCAN+rVV10 relaxation of the unit cell, with starts or steps proposed by the learned potential PET-MAD, and its Berry phases (4 atoms): 26 s on 8 vCPUs (AMD EPYC).", "r²SCAN+rVV10 relaxations and elastic bands of a clean wall in the DFT code, with starts or steps proposed by the learned potential PET-MAD (36 atoms): 259 s on 8 vCPUs (AMD EPYC).", "r²SCAN+rVV10 single points, with a search for lower electronic states (36 atoms): 39 s on 8 vCPUs (AMD EPYC).", "r²SCAN+rVV10 relaxations of the alloy's two single domains, in the DFT code, with starts or steps proposed by the learned potential PET-MAD (216 atoms): 578 s on 16 vCPUs (AMD EPYC).", "r²SCAN+rVV10 relaxations of the alloy with the wall at one place, in the DFT code, with starts or steps proposed by the learned potential PET-MAD, 5 runs (216 atoms): 211 to 261 s each on 16 vCPUs (AMD EPYC).", "r²SCAN+rVV10 elastic bands of one step of the wall, in the DFT code, with starts or steps proposed by the learned potential PET-MAD, 3 runs (216 atoms): 927 to 1,480 s each on 16 vCPUs (AMD EPYC).", "r²SCAN+rVV10 single points, with a search for lower electronic states (216 atoms): 549 s on 16 vCPUs (AMD EPYC).", "r²SCAN relaxation of the unit cell, with starts or steps proposed by the learned potential PET-MAD, and its Berry phases (4 atoms): 22 s on 8 vCPUs (AMD EPYC).", "r²SCAN single points, with a search for lower electronic states (216 atoms): 682 s on 16 vCPUs (AMD EPYC).", "PBEsol relaxation of the unit cell, with starts or steps proposed by the learned potential PET-MAD, and its Berry phases (4 atoms): 20 s on 8 vCPUs (AMD EPYC).", "PBEsol single points, with a search for lower electronic states (216 atoms): 364 s on 16 vCPUs (AMD EPYC).", "LDA relaxation of the unit cell, with starts or steps proposed by the learned potential PET-MAD, and its Berry phases (4 atoms): 17 s on 8 vCPUs (AMD EPYC).", "LDA single points, with a search for lower electronic states (216 atoms): 302 s on 16 vCPUs (AMD EPYC).", "HSE06 relaxation of the unit cell, with starts or steps proposed by the learned potential PET-MAD (4 atoms): 19 s on 8 vCPUs (AMD EPYC).", "HSE06 single points, with a search for lower electronic states (216 atoms): 170 s on one H200."]}